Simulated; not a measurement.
{"formula": "SrHfS3", "space_group": "R3c", "property": "Bader charges", "method": {"name": "r²SCAN, with Bader's analysis of the density", "program": "our DFT code", "known_error": "In our tests on over 100 crystals, our DFT code's and VASP's mean charges of an element differed by 0.01 e in the median, and by about 0.3 e at most, in perchlorates, where our DFT code's match a calculation with all the electrons."}, "notes": ["A Bader charge is not an oxidation state: in a salt it's usually smaller, and in an alloy it also counts how the atoms share the space.", "Our own script averages the atoms' charges, and gives any maximum of the density on a bond between two like atoms of a non-metal or metalloid to those atoms.", "The values leave out spin–orbit coupling.", "The remaining notes are on the crystal's structure and ground state.", "The gap in r²SCAN is typically 20 to 30% too narrow, by our tests.", "With spin–orbit coupling a gap in r²SCAN is usually too narrow, so it needn't be nearer the real one than the gap without."], "caution": "The crystal's structure or ground state is in some doubt; see the notes after the results.", "values": {"mean_charges_e": {"Sr": 1.59, "Hf": 2.27, "S": -1.29}, "mean_basin_volumes_Å3": {"Sr": 19.7, "Hf": 12.2, "S": 29.1}}, "structure": {"cell": {"a": 6.983, "c": 16.943}, "sites": [["Sr", "6a", 0, 0, 0], ["Hf", "6a", 0, 0, 0.2325], ["S", "18b", 0.0887, 0.3384, 0.3103]], "relaxed_in": "r²SCAN", "starting_structure": "a calculated one from the Alexandria database"}, "ground_state": {"method": "r²SCAN", "program": "our DFT code", "energy_above_hull_meV_per_atom": 51, "magnetic_order": "none"}, "notes_on_the_results": {"notes": ["The remaining notes are on the crystal's structure and ground state.", "The crystal lies 51 meV per atom above another structure of this formula, one from OQMD in space group Pnma."]}, "run_times": {"this_property": ["Our DFT code, r²SCAN single point with Bader charges (10 atoms, 196 k-points): 17 s on 4 vCPUs (AMD EPYC)."]}}